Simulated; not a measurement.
{"material": "amorphous Mg₁O₀.₇₃N₀.₁₈ on Si", "family": "amorphous insulators on silicon, germanium and other cubic channels", "design": {"channel": "Si", "host": "Mg", "guest": null, "share": 0.2, "nitrogen": 0.2}, "what": "one periodic stack of amorphous Mg₁O₀.₇₃N₀.₁₈ and Si(001), with two interfaces", "formula": "Mg80N18O69Si88", "method": "A stack is periodic, with two abrupt interfaces on Si(001), and has no native oxide, interlayer, hydrogen or fixed charge. The insulator has just enough extra anions to take the electrons of the faces' cut bonds. The insulator was melted and quenched between the faces by the learned potential PET-MAD, with every mass set to 25 u, under restraints that keep the channel whole, its back bonds free of anions, the anions apart and the film unpolarised. Then r²SCAN relaxed it for up to about eight steps at one k-point, with the channel's inner planes held, and lined up the two sides by the potentials at their atoms. The insulator's edges are medians over 6 cells of the glass alone, which PET-MAD quenched and r²SCAN relaxed. They are from PBE0 with 1/ε∞ of exact exchange, in one snapshot of PET-MAD's zero-point and 300 K vibrations. The channel's edges are HSE06's at r²SCAN's lattice, with the valence edge raised as spin–orbit coupling raises r²SCAN's. The code is our DFT code, but for the channel's lattice and spin–orbit shift and the glass's ε∞, which are VASP's.", "check_against_measurements": {"summary": "This method failed its check, against internal photoemission from one group on 12 channels and photoemission from seven groups on silicon. Between channels, a change in the insulator's conduction edge over the channel's valence edge was 0.68 eV off (root mean square), where 0.5 was allowed and predicting no change gives 0.70. A change of insulator was 0.69 eV off for electrons, against 0.64, and 0.87 for holes, against 0.92. Without silica, both were about twice as far off as predicting no change. Against internal photoemission, the conduction edges of insulators other than silica lay 0.5 eV too low on silicon, on average, and 0.5 eV too high on germanium. Barriers for holes were 0.7 eV too high on average, and Al₂O₃'s and HfO₂'s on silicon 0.9 to 2.3 eV too high. Nine of the alloy channels weren't compared, SiGe among them. The channel's gap, which the barrier for electrons subtracts, is unchecked, as are the density, the permittivity and the bonds.", "properties": {}}, "caveats": ["The potential feels no long-range field, and it sets where the ions near the interface end up, and so the interface's dipole. Melting eight pairs again in r²SCAN moved their mean barriers by up to 0.7 eV, and the standard errors leave that out.", "A stack has a gap if r²SCAN gives it over 0.3 eV at its one k-point. The others are averaged in, and the mean is unsound if they are the majority.", "By our own rule, a cell is partly crystallised if its cations' strongest Bragg peak is over half a perfect crystal's. Glassy ones have 0.15 to 0.4 of it, and some lie between.", "The hybrid's gaps of these glasses can miss those of real films by about 2 eV either way. Silica's is 9.9 eV against a measured 8.9 (Afanas'ev and Stesmans, 2000)."], "against_photoemission": "This very pair wasn't compared. In the check's MgO on Si, the insulator's conduction edge over the channel's valence edge is 0.80 eV below one group's measured value, and the barrier for holes is 0.31 eV above what follows from that group's gap of the insulator. Nitrogen moves the valence edge, and this design may miss by another amount.", "this_stack": {"electron_barrier_ev": 1.625, "hole_barrier_ev": 1.076, "r2scan_gap_at_one_k_point_ev": 0.068}, "mean_of_all_stacks": {"electron_barrier_ev": 0.658, "hole_barrier_ev": 2.044, "percent_with_a_gap": 90.0}, "partly_crystallised": false, "strongest_bragg_peak_of_the_cations": 0.243, "mean_atom_of_the_channel_faces": {"bonds_to_insulator_anions": 1.75, "bonds_to_insulator_cations": 0.188, "bonds_along_the_face": 0.25, "share_with_under_four_bonds": 0.0}, "largest_force_left_ev_angstrom": 0.034, "quench_ps": 13.8, "structure_from_learned_potential": {"lattice_angstrom": [[10.88, 0.0, 0.0], [0.0, 10.88, 0.0], [0.0, 0.0, 33.317]], "sites_fractional": [["Si", 0.0183, 0.0211, 0.4013], ["Si", 0.2342, 0.2279, 0.4069], ["Si", 0.9773, 0.4862, 0.407], ["Si", 0.2799, 0.7578, 0.4061], ["Si", 0.47, 0.9785, 0.4099], ["Si", 0.774, 0.2678, 0.4053], ["Si", 0.5323, 0.5256, 0.4114], ["Si", 0.694, 0.6977, 0.4178], ["Si", 0.127, 0.3781, 0.3685], ["Si", 0.3736, 0.1204, 0.3662], ["Si", 0.128, 0.8664, 0.3674], ["Si", 0.3903, 0.6226, 0.3661], ["Si", 0.6256, 0.3776, 0.3684], ["Si", 0.876, 0.1284, 0.3628], ["Si", 0.6223, 0.8654, 0.3728], ["Si", 0.8595, 0.6286, 0.3705], ["Si", 0.0042, 0.2551, 0.3252], ["Si", 0.2478, 0.9964, 0.3258], ["Si", 0.9939, 0.7466, 0.3282], ["Si", 0.2532, 0.5016, 0.3275], ["Si", 0.5002, 0.2505, 0.3276], ["Si", 0.7448, 0.9941, 0.3282], ["Si", 0.5047, 0.7533, 0.3259], ["Si", 0.7489, 0.5003, 0.3266], ["Si", 0.125, 0.125, 0.2857], ["Si", 0.375, 0.375, 0.2857], ["Si", 0.125, 0.625, 0.2857], ["Si", 0.375, 0.875, 0.2857], ["Si", 0.625, 0.125, 0.2857], ["Si", 0.875, 0.375, 0.2857], ["Si", 0.625, 0.625, 0.2857], ["Si", 0.875, 0.875, 0.2857], ["Si", 0.0, 0.0, 0.2449], ["Si", 0.25, 0.25, 0.2449], ["Si", 0.0, 0.5, 0.2449], ["Si", 0.25, 0.75, 0.2449], ["Si", 0.5, 0.0, 0.2449], ["Si", 0.75, 0.25, 0.2449], ["Si", 0.5, 0.5, 0.2449], ["Si", 0.75, 0.75, 0.2449], ["Si", 0.125, 0.375, 0.2041], ["Si", 0.375, 0.125, 0.2041], ["Si", 0.125, 0.875, 0.2041], ["Si", 0.375, 0.625, 0.2041], ["Si", 0.625, 0.375, 0.2041], ["Si", 0.875, 0.125, 0.2041], ["Si", 0.625, 0.875, 0.2041], ["Si", 0.875, 0.625, 0.2041], ["Si", 0.0, 0.25, 0.1633], ["Si", 0.25, 0.0, 0.1633], ["Si", 0.0, 0.75, 0.1633], ["Si", 0.25, 0.5, 0.1633], ["Si", 0.5, 0.25, 0.1633], ["Si", 0.75, 0.0, 0.1633], ["Si", 0.5, 0.75, 0.1633], ["Si", 0.75, 0.5, 0.1633], ["Si", 0.125, 0.125, 0.1225], ["Si", 0.375, 0.375, 0.1225], ["Si", 0.125, 0.625, 0.1225], ["Si", 0.375, 0.875, 0.1225], ["Si", 0.625, 0.125, 0.1225], ["Si", 0.875, 0.375, 0.1225], ["Si", 0.625, 0.625, 0.1225], ["Si", 0.875, 0.875, 0.1225], ["Si", 0.0018, 0.0004, 0.0784], ["Si", 0.2451, 0.2517, 0.0792], ["Si", 0.9978, 0.5041, 0.0818], ["Si", 0.2528, 0.7457, 0.0798], ["Si", 0.491, 0.0133, 0.0825], ["Si", 0.7535, 0.2452, 0.0838], ["Si", 0.4976, 0.5034, 0.0806], ["Si", 0.7479, 0.754, 0.0811], ["Si", 0.1182, 0.3812, 0.0391], ["Si", 0.374, 0.134, 0.0362], ["Si", 0.1334, 0.8727, 0.0375], ["Si", 0.3747, 0.6212, 0.035], ["Si", 0.6334, 0.3744, 0.0459], ["Si", 0.8699, 0.1298, 0.0381], ["Si", 0.6253, 0.8965, 0.0453], ["Si", 0.8709, 0.6257, 0.0398], ["Si", 0.9519, 0.2977, 0.0015], ["Si", 0.2866, 0.9727, 0.9948], ["Si", 0.0126, 0.7305, 0.9983], ["Si", 0.2164, 0.5118, 0.9905], ["Si", 0.5232, 0.2564, 1.0], ["Si", 0.7099, 0.0388, 0.9972], ["Si", 0.5052, 0.7776, 0.0046], ["Si", 0.7863, 0.4562, 0.0036], ["N", 0.8021, 0.5068, 0.6425], ["O", 0.6103, 0.2115, 0.8244], ["O", 0.2247, 0.7162, 0.6786], ["N", 0.0629, 0.0528, 0.8144], ["O", 0.4075, 0.1086, 0.5969], ["O", 0.5381, 0.4504, 0.7874], ["O", 0.7113, 0.4157, 0.7201], ["O", 0.825, 0.2825, 0.5807], ["O", 0.1782, 0.2782, 0.8839], ["Mg", 0.2865, 0.2088, 0.5666], ["N", 0.4619, 0.8977, 0.5396], ["Mg", 0.3417, 0.7128, 0.5538], ["Mg", 0.2045, 0.8489, 0.8526], ["O", 0.0302, 0.563, 0.5883], ["N", 0.2508, 0.7654, 0.802], ["Mg", 0.684, 0.0769, 0.7911], ["Mg", 0.6785, 0.5761, 0.6899], ["Mg", 0.0811, 0.1697, 0.6288], ["Mg", 0.875, 0.4112, 0.6904], ["Mg", 0.6964, 0.37, 0.6211], ["Mg", 0.8729, 0.6244, 0.7512], ["O", 0.8595, 0.0342, 0.6681], ["Mg", 0.959, 0.1734, 0.7835], ["O", 0.5392, 0.699, 0.8236], ["O", 0.0092, 0.5263, 0.4529], ["Mg", 0.5906, 0.8413, 0.5913], ["O", 0.9588, 0.2756, 0.6582], ["Mg", 0.8353, 0.7287, 0.8416], ["O", 0.7798, 0.4815, 0.5149], ["Mg", 0.4868, 0.3497, 0.8393], ["Mg", 0.401, 0.6756, 0.6417], ["O", 0.3527, 0.4919, 0.8558], ["N", 0.0015, 0.7681, 0.7527], ["Mg", 0.3295, 0.311, 0.9173], ["Mg", 0.0958, 0.9513, 0.5509], ["O", 0.4713, 0.4681, 0.4521], ["Mg", 0.6392, 0.6108, 0.7817], ["N", 0.9631, 0.0362, 0.5851], ["Mg", 0.9389, 0.9579, 0.8479], ["O", 0.7399, 0.6941, 0.8925], ["O", 0.2795, 0.5168, 0.7524], ["Mg", 0.2349, 0.1602, 0.7122], ["N", 0.1445, 0.0431, 0.671], ["O", 0.576, 0.211, 0.517], ["Mg", 0.1004, 0.8964, 0.9307], ["Mg", 0.563, 0.8095, 0.7058], ["O", 0.288, 0.0211, 0.85], ["O", 0.4685, 0.6462, 0.9173], ["O", 0.2911, 0.2711, 0.449], ["O", 0.9784, 0.262, 0.9548], ["Mg", 0.3503, 0.5486, 0.4915], ["Mg", 0.5805, 0.2928, 0.7007], ["N", 0.7279, 0.74, 0.4642], ["O", 0.6501, 0.4348, 0.8792], ["Mg", 0.9749, 0.2049, 0.5553], ["Mg", 0.8666, 0.6564, 0.6139], ["O", 0.5188, 0.9867, 0.7968], ["O", 0.8108, 0.5862, 0.8058], ["Mg", 0.2369, 0.1171, 0.7995], ["Mg", 0.5404, 0.0669, 0.6405], ["O", 0.2206, 0.0121, 0.9544], ["O", 0.4781, 0.6141, 0.5288], ["Mg", 0.5437, 0.0748, 0.5569], ["N", 0.7152, 0.7208, 0.7331], ["O", 0.0057, 0.2589, 0.4981], ["Mg", 0.3904, 0.3733, 0.7606], ["Mg", 0.8044, 0.1289, 0.6207], ["O", 0.6513, 0.2175, 0.6517], ["O", 0.3621, 0.8767, 0.4225], ["Mg", 0.0593, 0.0948, 0.4781], ["N", 0.9823, 0.7816, 0.5097], ["O", 0.6336, 0.1822, 0.7438], ["Mg", 0.9297, 0.4614, 0.8277], ["O", 0.6673, 0.0119, 0.5959], ["Mg", 0.5962, 0.8679, 0.8365], ["Mg", 0.2156, 0.3843, 0.8364], ["O", 0.3304, 0.2726, 0.8065], ["Mg", 0.4467, 0.3095, 0.4871], ["Mg", 0.2641, 0.897, 0.697], ["Mg", 0.4015, 0.825, 0.9163], ["O", 0.9918, 0.5231, 0.7185], ["O", 0.114, 0.6244, 0.989], ["O", 0.1163, 0.2905, 0.5852], ["N", 0.2185, 0.7624, 0.9061], ["O", 0.0028, 0.0218, 0.9011], ["O", 0.1229, 0.1247, 0.4185], ["Mg", 0.7429, 0.2811, 0.8546], ["Mg", 0.948, 0.405, 0.612], ["O", 0.4911, 0.3627, 0.9654], ["Mg", 0.8577, 0.8767, 0.4759], ["O", 0.001, 0.7891, 0.8542], ["Mg", 0.0452, 0.6951, 0.6977], ["Mg", 0.3483, 0.6447, 0.7182], ["N", 0.6092, 0.144, 0.9779], ["O", 0.6148, 0.7219, 0.9766], ["Mg", 0.7243, 0.0759, 0.7042], ["Mg", 0.3728, 0.6199, 0.8126], ["N", 0.7323, 0.7413, 0.5637], ["Mg", 0.9003, 0.3958, 0.4813], ["Mg", 0.581, 0.6092, 0.873], ["Mg", 0.1867, 0.472, 0.5679], ["O", 0.2439, 0.6759, 0.4439], ["O", 0.7591, 0.9724, 0.955], ["N", 0.2385, 0.4546, 0.9451], ["Mg", 0.6182, 0.0628, 0.9189], ["N", 0.3213, 0.3674, 0.5304], ["Mg", 0.1125, 0.4181, 0.7471], ["Mg", 0.6139, 0.8177, 0.5104], ["Mg", 0.4576, 0.0894, 0.8508], ["O", 0.504, 0.622, 0.6847], ["O", 0.7242, 0.482, 0.9591], ["N", 0.3086, 0.5821, 0.6002], ["N", 0.2034, 0.0814, 0.5176], ["Mg", 0.1056, 0.8971, 0.7794], ["O", 0.4705, 0.229, 0.8926], ["O", 0.2895, 0.0261, 0.7502], ["Mg", 0.8327, 0.6611, 0.5125], ["Mg", 0.6436, 0.5767, 0.5513], ["Mg", 0.0726, 0.3817, 0.9179], ["Mg", 0.098, 0.6689, 0.4762], ["Mg", 0.4754, 0.0853, 0.7405], ["O", 0.8778, 0.3735, 0.4189], ["Mg", 0.3447, 0.9358, 0.5915], ["Mg", 0.1576, 0.6806, 0.6246], ["O", 0.7361, 0.9695, 0.5077], ["Mg", 0.6975, 0.3317, 0.5402], ["Mg", 0.6111, 0.3097, 0.9215], ["O", 0.7334, 0.2144, 0.4472], ["O", 0.4017, 0.2494, 0.7159], ["Mg", 0.3035, 0.5896, 0.9051], ["O", 0.9579, 0.9869, 0.4441], ["O", 0.7434, 0.1887, 0.9041], ["O", 0.0903, 0.4726, 0.8032], ["Mg", 0.8879, 0.1222, 0.9295], ["Mg", 0.079, 0.6994, 0.5525], ["O", 0.4533, 0.8438, 0.6283], ["Mg", 0.1908, 0.2792, 0.4992], ["O", 0.9572, 0.7814, 0.9556], ["Mg", 0.9929, 0.9372, 0.6427], ["Mg", 0.3769, 0.882, 0.7801], ["Mg", 0.0493, 0.6689, 0.895], ["O", 0.8447, 0.0553, 0.7515], ["Mg", 0.7974, 0.5224, 0.9052], ["Mg", 0.3591, 0.9868, 0.4977], ["O", 0.2032, 0.6121, 0.5207], ["Mg", 0.8109, 0.931, 0.5617], ["O", 0.403, 0.8716, 0.9806], ["O", 0.4986, 0.0367, 0.4536], ["Mg", 0.1222, 0.6458, 0.7851], ["O", 0.9925, 0.7568, 0.6429], ["Mg", 0.8361, 0.8673, 0.7559], ["Mg", 0.9812, 0.1298, 0.7002], ["Mg", 0.6523, 0.0974, 0.4791], ["O", 0.7732, 0.9038, 0.8221], ["O", 0.5947, 0.4244, 0.5774], ["O", 0.8479, 0.3041, 0.8075], ["O", 0.0827, 0.2367, 0.74], ["Mg", 0.1394, 0.1076, 0.8723], ["O", 0.3992, 0.8133, 0.7276], ["O", 0.1969, 0.8231, 0.578], ["Mg", 0.6837, 0.3337, 0.7749], ["N", 0.9683, 0.5019, 0.8877], ["Mg", 0.5501, 0.5531, 0.9592], ["Mg", 0.4279, 0.4726, 0.5698], ["O", 0.5649, 0.9937, 0.6945], ["O", 0.5288, 0.9412, 0.8878], ["Mg", 0.7625, 0.7894, 0.9422]]}, "structure_after_r2scan": {"lattice_angstrom": [[10.88, 0.0, 0.0], [0.0, 10.88, 0.0], [0.0, 0.0, 33.317]], "sites_fractional": [["Si", 0.0195, 0.0213, 0.4024], ["Si", 0.2355, 0.2267, 0.408], ["Si", 0.9781, 0.4865, 0.4082], ["Si", 0.281, 0.7566, 0.407], ["Si", 0.4706, 0.9772, 0.4114], ["Si", 0.7753, 0.2676, 0.4065], ["Si", 0.5341, 0.5253, 0.4123], ["Si", 0.6941, 0.6944, 0.4197], ["Si", 0.1282, 0.3782, 0.3689], ["Si", 0.3754, 0.1201, 0.3666], ["Si", 0.1284, 0.8661, 0.3685], ["Si", 0.3913, 0.6209, 0.367], ["Si", 0.6263, 0.3773, 0.3694], ["Si", 0.8771, 0.1282, 0.3638], ["Si", 0.6247, 0.8663, 0.373], ["Si", 0.861, 0.6297, 0.3705], ["Si", 0.0043, 0.2551, 0.3259], ["Si", 0.2482, 0.996, 0.3266], ["Si", 0.995, 0.7473, 0.3285], ["Si", 0.2539, 0.5022, 0.3279], ["Si", 0.5016, 0.2509, 0.3281], ["Si", 0.746, 0.9947, 0.3287], ["Si", 0.505, 0.7531, 0.3267], ["Si", 0.7493, 0.5, 0.3272], ["Si", 0.125, 0.125, 0.2857], ["Si", 0.375, 0.375, 0.2857], ["Si", 0.125, 0.625, 0.2857], ["Si", 0.375, 0.875, 0.2857], ["Si", 0.625, 0.125, 0.2857], ["Si", 0.875, 0.375, 0.2857], ["Si", 0.625, 0.625, 0.2857], ["Si", 0.875, 0.875, 0.2857], ["Si", 0.0, 0.0, 0.2449], ["Si", 0.25, 0.25, 0.2449], ["Si", 0.0, 0.5, 0.2449], ["Si", 0.25, 0.75, 0.2449], ["Si", 0.5, 0.0, 0.2449], ["Si", 0.75, 0.25, 0.2449], ["Si", 0.5, 0.5, 0.2449], ["Si", 0.75, 0.75, 0.2449], ["Si", 0.125, 0.375, 0.2041], ["Si", 0.375, 0.125, 0.2041], ["Si", 0.125, 0.875, 0.2041], ["Si", 0.375, 0.625, 0.2041], ["Si", 0.625, 0.375, 0.2041], ["Si", 0.875, 0.125, 0.2041], ["Si", 0.625, 0.875, 0.2041], ["Si", 0.875, 0.625, 0.2041], ["Si", 0.0, 0.25, 0.1633], ["Si", 0.25, 0.0, 0.1633], ["Si", 0.0, 0.75, 0.1633], ["Si", 0.25, 0.5, 0.1633], ["Si", 0.5, 0.25, 0.1633], ["Si", 0.75, 0.0, 0.1633], ["Si", 0.5, 0.75, 0.1633], ["Si", 0.75, 0.5, 0.1633], ["Si", 0.125, 0.125, 0.1225], ["Si", 0.375, 0.375, 0.1225], ["Si", 0.125, 0.625, 0.1225], ["Si", 0.375, 0.875, 0.1225], ["Si", 0.625, 0.125, 0.1225], ["Si", 0.875, 0.375, 0.1225], ["Si", 0.625, 0.625, 0.1225], ["Si", 0.875, 0.875, 0.1225], ["Si", 0.0023, 0.999, 0.0788], ["Si", 0.2445, 0.251, 0.0797], ["Si", 0.9977, 0.5032, 0.0817], ["Si", 0.2519, 0.7455, 0.08], ["Si", 0.4916, 0.012, 0.0832], ["Si", 0.7542, 0.2438, 0.0843], ["Si", 0.4973, 0.5033, 0.0812], ["Si", 0.7487, 0.7523, 0.0813], ["Si", 0.1162, 0.3772, 0.0393], ["Si", 0.3722, 0.1308, 0.0375], ["Si", 0.1305, 0.8706, 0.0375], ["Si", 0.3721, 0.6188, 0.0358], ["Si", 0.6316, 0.3727, 0.0471], ["Si", 0.8696, 0.1259, 0.0388], ["Si", 0.6251, 0.8935, 0.0462], ["Si", 0.8673, 0.6215, 0.0392], ["Si", 0.9497, 0.2928, 0.002], ["Si", 0.2864, 0.9701, 0.9963], ["Si", 0.012, 0.725, 0.9987], ["Si", 0.2161, 0.5079, 0.992], ["Si", 0.5209, 0.2513, 0.0026], ["Si", 0.7092, 0.0338, 0.9988], ["Si", 0.5027, 0.7747, 0.0066], ["Si", 0.7845, 0.4485, 0.0041], ["N", 0.8073, 0.5057, 0.6438], ["O", 0.6083, 0.1978, 0.8292], ["O", 0.2325, 0.7109, 0.6801], ["N", 0.0674, 0.0413, 0.8164], ["O", 0.4112, 0.1079, 0.5985], ["O", 0.5514, 0.4366, 0.7898], ["O", 0.7239, 0.4148, 0.7221], ["O", 0.8278, 0.2806, 0.5825], ["O", 0.1801, 0.2744, 0.886], ["Mg", 0.2916, 0.2073, 0.5668], ["N", 0.464, 0.8943, 0.5424], ["Mg", 0.3476, 0.7163, 0.5538], ["Mg", 0.202, 0.8574, 0.8535], ["O", 0.0352, 0.5647, 0.5899], ["N", 0.2419, 0.7637, 0.8029], ["Mg", 0.6822, 0.0742, 0.7939], ["Mg", 0.6865, 0.571, 0.6899], ["Mg", 0.0893, 0.1674, 0.6282], ["Mg", 0.8872, 0.4107, 0.691], ["Mg", 0.7014, 0.3675, 0.6221], ["Mg", 0.8769, 0.6124, 0.7525], ["O", 0.8687, 0.041, 0.6719], ["Mg", 0.9611, 0.165, 0.7861], ["O", 0.5318, 0.691, 0.8226], ["O", 0.0109, 0.5274, 0.4539], ["Mg", 0.5919, 0.8397, 0.5934], ["O", 0.9749, 0.2802, 0.6593], ["Mg", 0.8275, 0.712, 0.8458], ["O", 0.7849, 0.4807, 0.5168], ["Mg", 0.4946, 0.3438, 0.8421], ["Mg", 0.4063, 0.6755, 0.6431], ["O", 0.3608, 0.4911, 0.8565], ["N", 0.0, 0.7675, 0.7562], ["Mg", 0.331, 0.2993, 0.9225], ["Mg", 0.0979, 0.9502, 0.5522], ["O", 0.4742, 0.4675, 0.4532], ["Mg", 0.6412, 0.5994, 0.7838], ["N", 0.9659, 0.0356, 0.5875], ["Mg", 0.9417, 0.9409, 0.8482], ["O", 0.7284, 0.6843, 0.8945], ["O", 0.3017, 0.5086, 0.7561], ["Mg", 0.2409, 0.1567, 0.7146], ["N", 0.152, 0.0423, 0.6725], ["O", 0.5775, 0.2087, 0.5187], ["Mg", 0.1019, 0.894, 0.9338], ["Mg", 0.5677, 0.8072, 0.7058], ["O", 0.2897, 0.02, 0.8525], ["O", 0.4629, 0.6412, 0.9196], ["O", 0.2927, 0.2701, 0.45], ["O", 0.9787, 0.2518, 0.9557], ["Mg", 0.3525, 0.5481, 0.492], ["Mg", 0.5889, 0.2888, 0.7025], ["N", 0.7307, 0.7389, 0.4658], ["O", 0.643, 0.4251, 0.8802], ["Mg", 0.976, 0.203, 0.5562], ["Mg", 0.8724, 0.6562, 0.6153], ["O", 0.5219, 0.9778, 0.7978], ["O", 0.8161, 0.5759, 0.807], ["Mg", 0.2405, 0.1151, 0.8022], ["Mg", 0.5457, 0.066, 0.6426], ["O", 0.2221, 0.0116, 0.9554], ["O", 0.4819, 0.613, 0.53], ["Mg", 0.5476, 0.0725, 0.5586], ["N", 0.7217, 0.7157, 0.7347], ["O", 0.0079, 0.2573, 0.499], ["Mg", 0.4031, 0.3611, 0.7634], ["Mg", 0.8074, 0.1247, 0.6222], ["O", 0.6558, 0.2167, 0.6532], ["O", 0.3645, 0.8744, 0.4232], ["Mg", 0.0631, 0.0918, 0.4793], ["N", 0.9866, 0.7848, 0.5117], ["O", 0.6393, 0.1806, 0.7464], ["Mg", 0.933, 0.4503, 0.8317], ["O", 0.6706, 0.0084, 0.5982], ["Mg", 0.5956, 0.8576, 0.8384], ["Mg", 0.2227, 0.3812, 0.8394], ["O", 0.3356, 0.2677, 0.8096], ["Mg", 0.4489, 0.308, 0.4878], ["Mg", 0.2791, 0.8939, 0.6939], ["Mg", 0.4029, 0.8199, 0.9177], ["O", 0.0005, 0.5214, 0.7203], ["O", 0.1152, 0.6216, 0.9883], ["O", 0.1187, 0.2912, 0.585], ["N", 0.216, 0.7598, 0.9062], ["O", 0.0019, 0.009, 0.9016], ["O", 0.1247, 0.124, 0.4198], ["Mg", 0.7419, 0.2712, 0.8577], ["Mg", 0.9549, 0.4035, 0.6121], ["O", 0.4853, 0.3563, 0.968], ["Mg", 0.8601, 0.8764, 0.4771], ["O", 0.0001, 0.765, 0.8528], ["Mg", 0.0539, 0.6925, 0.7009], ["Mg", 0.354, 0.6381, 0.7195], ["N", 0.608, 0.1397, 0.9809], ["O", 0.6106, 0.7169, 0.978], ["Mg", 0.734, 0.069, 0.7087], ["Mg", 0.3605, 0.6058, 0.8087], ["N", 0.7361, 0.7389, 0.5663], ["Mg", 0.9023, 0.3944, 0.482], ["Mg", 0.5625, 0.5961, 0.8732], ["Mg", 0.1899, 0.4702, 0.5683], ["O", 0.2471, 0.6757, 0.4454], ["O", 0.7591, 0.9669, 0.9568], ["N", 0.2378, 0.4496, 0.9464], ["Mg", 0.605, 0.0665, 0.9207], ["N", 0.3245, 0.3681, 0.5311], ["Mg", 0.1242, 0.4289, 0.7522], ["Mg", 0.6146, 0.816, 0.512], ["Mg", 0.4605, 0.0848, 0.8527], ["O", 0.5124, 0.6206, 0.6861], ["O", 0.716, 0.4695, 0.96], ["N", 0.3136, 0.5809, 0.6016], ["N", 0.2072, 0.0803, 0.5194], ["Mg", 0.1163, 0.9099, 0.7735], ["O", 0.4737, 0.2132, 0.8987], ["O", 0.2852, 0.0168, 0.7531], ["Mg", 0.8375, 0.6618, 0.515], ["Mg", 0.6479, 0.5755, 0.5525], ["Mg", 0.0707, 0.3759, 0.9202], ["Mg", 0.1006, 0.6706, 0.4774], ["Mg", 0.4827, 0.0792, 0.7421], ["O", 0.8784, 0.375, 0.4198], ["Mg", 0.3474, 0.9362, 0.5934], ["Mg", 0.16, 0.68, 0.6262], ["O", 0.7376, 0.9677, 0.5096], ["Mg", 0.7006, 0.3298, 0.5414], ["Mg", 0.6144, 0.3068, 0.9261], ["O", 0.7345, 0.2167, 0.449], ["O", 0.4083, 0.2398, 0.7184], ["Mg", 0.3006, 0.5835, 0.9059], ["O", 0.9588, 0.9865, 0.4452], ["O", 0.7431, 0.1844, 0.9077], ["O", 0.0959, 0.4806, 0.8085], ["Mg", 0.885, 0.109, 0.9315], ["Mg", 0.0841, 0.7004, 0.5538], ["O", 0.4542, 0.8463, 0.6322], ["Mg", 0.1925, 0.2785, 0.5004], ["O", 0.9595, 0.7719, 0.9545], ["Mg", 0.9976, 0.9369, 0.6453], ["Mg", 0.3806, 0.8741, 0.7813], ["Mg", 0.04, 0.6647, 0.9019], ["O", 0.8388, 0.0446, 0.7591], ["Mg", 0.7882, 0.5147, 0.907], ["Mg", 0.3617, 0.9839, 0.4997], ["O", 0.2083, 0.6148, 0.5224], ["Mg", 0.8149, 0.928, 0.5634], ["O", 0.4016, 0.8687, 0.9818], ["O", 0.5002, 0.0339, 0.4553], ["Mg", 0.0814, 0.6682, 0.8066], ["O", 0.997, 0.7554, 0.6466], ["Mg", 0.8311, 0.8616, 0.7648], ["Mg", 0.9954, 0.1409, 0.6994], ["Mg", 0.6548, 0.0963, 0.4804], ["O", 0.7751, 0.8826, 0.8252], ["O", 0.5991, 0.4237, 0.5788], ["O", 0.8517, 0.2949, 0.8113], ["O", 0.0883, 0.2369, 0.7439], ["Mg", 0.1377, 0.1048, 0.8749], ["O", 0.405, 0.8077, 0.7292], ["O", 0.2004, 0.822, 0.5805], ["Mg", 0.6973, 0.3308, 0.7759], ["N", 0.962, 0.4972, 0.8911], ["Mg", 0.543, 0.548, 0.962], ["Mg", 0.4324, 0.471, 0.5699], ["O", 0.573, 0.9901, 0.6968], ["O", 0.5291, 0.9334, 0.8893], ["Mg", 0.7512, 0.7852, 0.9433]]}, "definitions": "The barrier for holes is the channel's valence edge less the insulator's, and that for electrons is the insulator's conduction edge less the channel's. By our own rule, the glass's valence edge passes over one filled level for every 20 anions, which in oxides usually puts it 0.2 to 0.7 eV under the highest, and with nitrogen can put it further. Its conduction edge passes over up to as many empty levels that are spread over fewer than ten atoms.", "run_times": ["r²SCAN and HSE06 on the channel's crystal in our DFT code (8 atoms): 26 s on 16 vCPUs (Intel Xeon).", "melt, quench and vibrations of the glass with PET-MAD, 6 runs (136 atoms): 2,658 to 3,147 s each on 4 vCPUs (AMD EPYC).", "r²SCAN relaxation of the glass in our DFT code, 6 runs (136 atoms): 67 to 724 s each on 16 vCPUs (AMD EPYC, Intel Xeon).", "levels of the glass in our DFT code, once with HSE06 and twice with dielectric-dependent PBE0, 6 runs (136 atoms): 313 to 885 s each on 16 vCPUs (AMD EPYC, Intel Xeon).", "melt and quench of the insulator on the channel with PET-MAD, 10 runs (255 atoms): 695 to 2,372 s each on 16 vCPUs (AMD EPYC, Intel Xeon).", "r²SCAN relaxation of the stack in our DFT code, 10 runs (255 atoms): 102 to 274 s each on 16 vCPUs (AMD EPYC, Intel Xeon)."]}